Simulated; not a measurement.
{"formula": "CoP3", "space_group": "Im-3", "property": "effective masses", "method": {"name": "HSE06 with spin–orbit coupling and without phonons, as the bare bands' conductivity masses, averaged over each edge's carriers at 300 K", "program": "dft"}, "notes": ["Coordinates of k are in the reciprocal axes of the conventional cell."], "caution": "Some of these results are doubtful; see the notes after them.", "values": {"electron_mass_mₑ": 0.47, "electron_density_of_states_mass_mₑ": 0.73, "effective_density_of_conduction_states_at_300_K_per_cm3": 1.6e+19, "hole_mass_mₑ": 0.17, "hole_density_of_states_mass_mₑ": 0.17, "effective_density_of_valence_states_at_300_K_per_cm3": 1.7e+18}, "measured": ["Measured: hole mass 0.135 m_e (polycrystal, 97.5% dense, 295 K, Seebeck and Hall data)."], "structure": {"cell": {"a": 7.69}, "sites": [["Co", "8c", 0.25, 0.25, 0.25], ["P", "24g", 0, 0.1455, 0.3479]], "relaxed_in": "r²SCAN", "starting_structure": "a measured one from the Crystallography Open Database"}, "ground_state": {"method": "r²SCAN", "program": "dft", "energy_above_hull_meV_per_atom": 0, "magnetic_order": "none"}, "notes_on_the_results": {"notes": ["Electrons at 300 K, from the DFT code's levels in HSE06, with spin–orbit coupling. The sums are on a k-mesh of 8,192 points, which is filled where there are carriers. HSE06's levels were found at 38 distinct points, and give a gap of 0.17 eV. The electrons lie in one valley at H. Another minimum is 0.21 eV further from the gap, in six valleys near k = (0.3, 0, 0).", "Over all their valleys, the conductivity mass is 0.47 mₑ in all directions. The density-of-states mass is 0.73 mₑ, and so the complexity factor is 2.0, which is that mass over the conductivity mass's harmonic mean in all three directions, both unrounded, to the power 3/2. Somewhere among the calculated states within 0.1 eV of the edge, the band meets the next.", "The least direct gap is only 0.58 eV. Light masses often go nearly as that gap, and then share HSE06's error in it. Their mean at 300 K can be well above the mass at the edge itself.", "Holes at 300 K, from the DFT code's levels in HSE06, with spin–orbit coupling. The sums are on a k-mesh of 27,648 points, which is filled where there are carriers. HSE06's levels were found at 20 distinct points, and give a gap of 0.17 eV. The holes lie in one valley at Γ.", "Over all their valleys, the conductivity mass is 0.17 mₑ in all directions. The density-of-states mass is 0.17 mₑ, and so the complexity factor is 0.9, which is that mass over the conductivity mass's harmonic mean in all three directions, both unrounded, to the power 3/2. Among the calculated states within 0.1 eV of the edge, the next band lies at least 2.01 eV lower at the same wavevector.", "The remaining notes are on the crystal's structure and ground state.", "The ground state's bands, in r²SCAN, touch or overlap only slightly, and that functional can close a real gap."], "on_the_method": {"known_error": "We have no test on so narrow a gap, and in our tests on 15 crystals without moments and with gaps over 1 eV, HSE06's electron masses were typically 10% from the measured ones, while holes' are less sure."}}, "run_times": {"this_property": ["HSE06 single point with band energies, 2 runs (16 atoms, 4×4×4 k-mesh): 23 s (bands at 1 k-point) and 26 s (bands at 2 k-points) on 16 vCPUs (AMD EPYC).", "r²SCAN single point with band energies, 2 runs (16 atoms, 3×3×3 k-mesh, bands at 17 k-points): 6 s each on 4 vCPUs (AMD EPYC).", "HSE06+SOC single point with band energies, 17 runs (16 atoms, 32 k-points): from 3.0 min (bands at 1 k-point) to 16 min (bands at 9 k-points) on 16 vCPUs, summing to 1.7 h.", "Together these used 27 vCPU-hours."]}}